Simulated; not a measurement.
{"formula": "BaCu2Te2", "space_group": "I4/mmm", "property": "relaxed structure and formation energy", "method": {"name": "r²SCAN+rVV10", "program": "dft"}, "notes": ["A learned potential took the relaxation's first steps, and DFT finished it. No distortion of lower symmetry was looked for, except any that an order of spins or orbitals brings, so the crystal may be unstable against one.", "The values with spin–orbit coupling rest on a further run, with no atom moved. All the others leave it out.", "The hull is built from a list of measured and predicted phases of these elements, in the same method. Most of those were relaxed by a learned potential and then loosely by DFT, which in a few left the potential's cell as it was.", "In our tests the cohesive energies of 22 transition metals missed by 0.4 eV per atom on average, and a compound carries its elements' errors in proportion.", "The formation energy is relative to bcc Ba, fcc Cu and trigonal Te.", "Its two gaps alone don't show whether spin–orbit coupling has inverted the bands.", "r²SCAN+rVV10 puts Cu's and Ag's filled d levels too high, so such a compound's gap is typically 0.6 to 1.1 eV too narrow, and can close.", "With spin–orbit coupling a gap in r²SCAN+rVV10 is usually too narrow, unless the bands are inverted, so it needn't be nearer the real one than the gap without."], "caution": "Some of these results are doubtful; see the notes after them.", "values": {"formation_energy_eV_per_atom": -0.819, "energy_above_hull_meV_per_atom": 66, "cohesive_energy_eV_per_atom": 3.92, "band_gap_eV": 0.34, "gap_is_direct": true, "least_direct_gap_eV": 0.34, "density_g_per_cm3": 6.8, "volume_Å3_per_atom": 25.36, "magnetic_order": "none", "formation_energy_with_spin_orbit_eV_per_atom": -0.81, "band_gap_with_spin_orbit_eV": 0.19, "least_direct_gap_with_spin_orbit_eV": 0.19, "dimensions_of_bonding": 3, "is_polar": false, "nearest_neighbours_Å": {"Cu–Te": 2.65, "Ba–Te": 3.57}, "neighbours": {"Ba": "8 Te at 3.57 Å [BaTe₈ cube]", "Cu": "4 Te at 2.65 Å and 4 Cu at 3.00 Å [CuTe₄ tetrahedron]", "Te": "4 Cu at 2.65 Å and 4 Ba at 3.57 Å"}, "lowest_mixture_of_other_formulas": [{"formula": "Cu7Te4", "space_group": "P-3m1", "share_of_atoms": 0.55, "formation_energy_eV_per_atom": -0.071, "structure_is_from": "OQMD"}, {"formula": "BaTe", "space_group": "Fm-3m", "share_of_atoms": 0.4, "formation_energy_eV_per_atom": -2.114, "structure_is_from": "the Materials Project"}, {"formula": "Cu", "share_of_atoms": 0.05}], "energy_above_that_mixture_meV_per_atom": 66}, "structure": {"cell": {"a": 4.248, "c": 14.054}, "sites": [["Ba", "2a", 0, 0, 0], ["Cu", "4d", 0, 0.5, 0.25], ["Te", "4e", 0, 0, 0.3623]], "relaxed_in": "r²SCAN+rVV10", "before_relaxation": {"source": "a calculated one from the Open Quantum Materials Database", "space_group": "I4/mmm", "cell": {"a": 4.321, "c": 13.954}, "sites": [["Ba", "2a", 0, 0, 0], ["Cu", "4d", 0, 0.5, 0.25], ["Te", "4e", 0, 0, 0.3625]]}}, "notes_on_the_results": {"notes": ["With a gap as narrow as this crystal's, r²SCAN+rVV10 can put the wrong valley lowest, as it does in Ge.", "Through its 8 Te, Ba shares faces with 4 Ba, edges with 4 Ba and 8 Cu, and corners with 16 Cu. Through its 4 Te, Cu shares edges with 4 Ba and 4 Cu, and corners with 8 Ba and 4 Cu (Cu–Te–Cu 107°).", "Another structure of this formula, one from the Materials Project in space group Pnma, lies 49 meV per atom below the crystal. That structure has a formation energy of −0.868 eV per atom and 25.3 Å³ per atom, and is listed with 20 atoms in its primitive cell. On its own mesh of k-points, that structure's gap is 0.7 eV in r²SCAN+rVV10 (a full calculation, which looks between those k-points, may find it up to 1 eV narrower, or closed). The Materials Project or the COD lists a sample in that space group.", "The relaxed crystal is itself among the listed phases, one built by analogy.", "No moments survive from a start with parallel spins.", "The band gap is direct, at Γ."], "on_the_method": {"known_error": "On compounds with a large volume per atom in our tests, it missed measured formation enthalpies by 0.06 eV per atom and volumes by 1.7% on average. Its competing phases and elements may have used any of our builds. Put on one zero, their energies agreed within 0.13 meV per atom in nine of ten, but about one magnetic run in fifty ended in another state."}}, "run_times": {"relaxation_and_ground_state": ["The learned potential PET-MAD, first guess at the structure, which DFT may not use (5 atoms): 14 s on 4 vCPUs (Intel Xeon).", "r²SCAN+rVV10 single point, 5 runs (5 atoms): from 6 s (100 k-points, light settings) to 8 s (100 k-points, spin-polarised, light settings) on 4 vCPUs (AMD EPYC), summing to 35 s.", "r²SCAN+rVV10 relaxation (5 atoms, 147 k-points, 5 steps): 11 s on 4 vCPUs (AMD EPYC).", "r²SCAN+rVV10 single point with band energies, 2 runs (5 atoms, 200 k-points): 7 s (bands at 3 k-points) and 14 s (bands at 111 k-points) on 4 vCPUs (AMD EPYC).", "r²SCAN+rVV10+SOC single point with band energies (5 atoms, 100 k-points, bands at 10 k-points): 12 s on 4 vCPUs (AMD EPYC).", "r²SCAN+rVV10+SOC single point with band energies (5 atoms, 100 k-points, with a search for the band edges over many further k-points): 5 s on 16 vCPUs (AMD EPYC).", "Together these used 7.5 vCPU-minutes."]}}